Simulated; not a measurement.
{"material": "amorphous SiO₂/largely crystalline HfO₂ with an oxide layer of 50% Mo and 50% Yb", "family": "dipole layers between amorphous silica and largely crystalline hafnia", "design": {"dopant": "Yb", "codopant": "Mo", "share": 50}, "added_cations_1e14_per_cm2": {"Mo": 3.63, "Yb": 3.63}, "method": "Learned potentials made this structure. NEP89 quenched the two films, and PET-MAD relaxed them, and then, with every mass set to 25 u, melted the middle of the stack at 5000 K, held it at 3200 K for 4.5 ps, cooled it to 1400 K in 9 ps and then to 100 K, and relaxed it. r²SCAN in VASP at 420 eV (PAW, Γ point, dipole correction) then relaxed it for up to 12 steps, towards 0.12 eV/Å. Atoms tagged 0 stayed where the potentials put them, and those tagged 2 moved as one body. A threshold shift is the vacuum step of a blank, which is the same stack with a layer of HfO₂, less this stack's. The learned potential is poor for open 4f shells, so it melted Lu in place of Yb, and only the DFT relaxation tells the two apart. There Yb is trivalent, with its 4f electrons held in the core, so their levels are left out of the gap. Our DFT code has no PAW file of Eu, Gd or Yb with 4f in the core, so VASP calculated these cells. The undoped ones are our DFT code's.", "check_against_measurements": "This method missed its check: for six elements, differences between mean shifts were 0.32 V off, where 0.25 was allowed and predicting no change gives 0.44. That supports a large change's direction, and not its size. The other quantities are unchecked. No measured shift was compared for Mo. No measured shift was compared for Yb.", "limits": "There is no silicon channel, gate metal or fixed charge, and the layer was put at the interface by hand. The potentials have no explicit long-range electrostatics. PET-MAD's energies favour large dipoles more than r²SCAN's do, so it probably exaggerates differences between layers. The slab's free faces can set its gap. The melt's height is fixed by an assumed volume for each oxide, which the added thickness mostly repeats.", "note": "This is one small glass. Its step scatters from glass to glass by 0.6 to 1.2 V, depending on the layer, so only the mean of many is a prediction. A state's shares are of its weight inside VASP's PAW spheres, and another division would give other shares.", "zero_of_the_shifts": "The blank only adds HfO₂ to HfO₂, which should shift nothing, yet its vacuum step lies 0.26 ± 0.05 V from that of the stack with no layer, for an unknown cause. So the zero of these shifts is unsure by about that much, and those from the blank were mostly more negative than the measured ones. This layer's mean shift is negative from the blank and positive from the stack with no layer, so the calculation doesn't show which way it moves a threshold.", "threshold_shift_of_all_cells_V": {"mean": -0.118, "standard_error": 0.078, "cells": 128, "mean_from_the_stack_with_no_layer": 0.147}, "r2SCAN": {"vacuum_step_hafnia_less_silica_eV": -1.13, "slab_gap_eV": 2.096, "highest_filled_state_shares": {"O": 0.91, "Si": 0.0, "Hf": 0.05, "Mo": 0.0, "Yb": 0.04}, "lowest_empty_state_shares": {"O": 0.22, "Si": 0.02, "Hf": 0.0, "Mo": 0.75, "Yb": 0.0}, "threshold_shift_V": 0.154, "largest_force_left_eV_per_angstrom": 0.09, "dopants": {"Mo": {"effective_coordination_number": 4.28, "oxygen_bond_angstrom": 1.828, "share_of_its_oxygens_on_Si": 0.29, "share_of_its_oxygens_on_Hf": 0.29}, "Yb": {"effective_coordination_number": 6.02, "oxygen_bond_angstrom": 2.246, "share_of_its_oxygens_on_Si": 0.25, "share_of_its_oxygens_on_Hf": 0.67}}, "Si_O_Si_bridges": 40, "oxygens_on_one_Si": 16, "O_O_bonds": 0}, "structure_from_the_learned_potentials": {"cell_angstrom": [10.5, 10.5, 30.0], "elements": "O O O O O O Si O Si Si Si O O O O O Si Si Si O O O O O O Si Si Si O O O Si O O O O Si O O O O Si O O O O Si Si O O Si Si O O Si O O O O O Si Si Si Si O O O Si O O O Si O O Hf O O Hf O Hf O O O Hf O Hf O O O O Hf O Hf Hf Hf Hf O O O O O O Hf O O O Hf O Hf O O O O Hf O O Hf Hf O O O Hf O O Hf O Hf O O O Hf Hf O O O Hf Hf O O O O Hf O O O Mo Yb O Yb O O Mo O O O O O O O Mo O O O O O Yb Mo O Yb O", "tags": "10111001101101000101001001100010000101111001000010001111001111100101010121112212222122111221211121121122211112112222121221122112211122122111222111111111111111111111111111", "positions_angstrom": [[8.008, 2.79, 9.638], [5.072, 6.774, 6.483], [7.572, 5.566, 9.258], [3.99, 5.161, 12.73], [10.261, 3.625, 12.64], [7.881, 7.636, 6.146], [1.552, 8.604, 6.488], [6.446, 7.171, 10.919], [3.669, 5.208, 9.811], [4.148, 9.952, 6.321], [7.397, 0.831, 11.672], [4.407, 5.431, 17.361], [2.979, 3.093, 6.39], [9.418, 6.115, 13.145], [3.766, 5.393, 8.213], [9.77, 1.144, 8.578], [4.413, 2.364, 6.622], [4.108, 6.81, 16.561], [8.202, 1.289, 8.982], [1.443, 5.859, 12.656], [1.189, 4.68, 7.972], [5.832, 3.13, 6.314], [10.03, 4.15, 16.352], [2.469, 7.542, 7.353], [9.342, 5.638, 5.425], [10.117, 1.975, 13.031], [4.476, 1.297, 11.748], [9.357, 4.074, 5.872], [6.7, 7.83, 8.338], [0.802, 9.751, 7.352], [0.844, 6.898, 9.763], [0.252, 5.694, 8.833], [4.373, 0.968, 5.774], [9.897, 6.681, 7.833], [2.63, 5.498, 5.89], [8.846, 7.898, 9.975], [3.447, 0.871, 8.775], [8.773, 1.52, 12.216], [0.446, 9.651, 9.815], [2.545, 4.29, 10.486], [9.93, 1.994, 14.63], [7.42, 2.819, 6.594], [1.883, 1.278, 8.592], [1.022, 1.301, 12.712], [0.444, 3.66, 5.784], [4.423, 2.023, 8.21], [1.805, 4.212, 6.515], [0.62, 0.262, 8.591], [6.042, 1.761, 11.582], [3.784, 10.035, 7.914], [9.432, 7.019, 6.293], [6.34, 7.835, 6.76], [2.231, 9.518, 15.476], [9.924, 4.673, 9.76], [7.441, 7.156, 9.615], [0.129, 8.128, 11.904], [8.34, 2.939, 5.186], [7.462, 1.465, 7.527], [2.616, 6.936, 15.947], [3.839, 0.745, 10.348], [0.318, 6.946, 12.995], [10.438, 8.177, 10.307], [1.474, 8.092, 15.663], [3.541, 6.37, 6.938], [8.438, 3.956, 7.27], [7.672, 0.288, 10.126], [2.795, 9.296, 5.616], [8.357, 4.327, 9.962], [5.598, 9.187, 6.196], [7.016, 10.173, 12.726], [0.24, 7.899, 5.749], [8.913, 4.612, 12.891], [7.742, 3.102, 22.796], [1.836, 3.449, 14.564], [2.046, 6.523, 20.638], [9.012, 6.775, 18.942], [7.741, 10.103, 22.797], [3.903, 1.348, 23.293], [4.465, 0.143, 15.348], [1.238, 6.598, 24.389], [7.786, 1.35, 24.754], [10.27, 6.6, 22.995], [10.269, 3.099, 22.997], [4.658, 4.898, 19.248], [2.533, 4.848, 24.765], [1.238, 3.098, 24.389], [4.721, 1.279, 17.564], [10.254, 1.714, 17.044], [9.056, 1.327, 21.142], [7.785, 4.85, 24.752], [6.492, 3.097, 24.383], [6.037, 6.308, 19.775], [9.155, 4.849, 23.281], [4.917, 1.626, 19.452], [2.197, 4.069, 12.499], [7.957, 10.071, 20.694], [0.092, 1.348, 24.809], [8.554, 4.864, 21.037], [1.111, 8.342, 20.558], [5.346, 1.347, 24.814], [1.017, 4.674, 20.492], [1.07, 6.539, 18.804], [1.238, 10.097, 24.389], [0.091, 4.849, 24.811], [2.492, 6.601, 22.807], [6.12, 3.457, 19.628], [0.057, 8.267, 18.753], [9.179, 2.967, 19.062], [3.362, 10.4, 17.132], [10.268, 10.098, 22.998], [8.025, 4.498, 11.546], [3.714, 1.433, 21.159], [5.016, 10.098, 23.002], [6.492, 6.597, 24.382], [2.533, 1.351, 24.766], [5.345, 8.347, 24.814], [4.814, 8.167, 19.503], [9.156, 1.348, 23.282], [1.162, 1.572, 20.343], [2.49, 3.102, 22.806], [7.743, 6.602, 22.796], [7.833, 6.738, 20.55], [3.544, 3.156, 19.193], [2.533, 8.35, 24.763], [3.905, 8.348, 23.292], [6.547, 8.95, 15.073], [2.306, 3.162, 20.764], [5.345, 4.848, 24.814], [7.784, 8.349, 24.751], [5.159, 3.74, 14.764], [7.863, 2.967, 20.571], [10.334, 1.128, 18.92], [0.091, 8.347, 24.811], [5.016, 3.098, 23.002], [6.641, 8.686, 20.126], [6.492, 10.097, 24.383], [9.156, 8.348, 23.281], [4.37, 8.249, 17.375], [6.689, 1.092, 20.249], [1.382, 10.176, 18.501], [5.017, 6.597, 23.0], [3.903, 4.848, 23.293], [2.49, 10.104, 22.807], [3.626, 4.851, 21.162], [1.645, 3.805, 17.556], [6.225, 5.01, 14.977], [8.413, 2.72, 15.891], [7.111, 4.534, 16.431], [2.643, 0.852, 14.083], [3.897, 6.63, 10.619], [7.024, 1.184, 15.116], [6.037, 10.392, 14.393], [3.514, 2.407, 12.462], [4.023, 10.078, 19.202], [6.404, 5.833, 13.174], [3.519, 6.628, 19.351], [9.195, 9.988, 19.058], [5.243, 6.558, 15.368], [4.424, 0.135, 12.91], [5.312, 5.844, 11.699], [2.235, 1.482, 16.228], [3.735, 8.358, 21.186], [0.662, 7.72, 14.34], [5.189, 4.558, 10.417], [7.999, 4.084, 14.142], [10.282, 4.918, 18.55], [1.024, 2.978, 16.158], [0.378, 8.179, 16.835], [2.342, 10.124, 20.613], [8.951, 8.326, 21.218]]}, "structure_after_r2SCAN": {"cell_angstrom": [10.5, 10.5, 30.0], "elements": "O O O O O O Si O Si Si Si O O O O O Si Si Si O O O O O O Si Si Si O O O Si O O O O Si O O O O Si O O O O Si Si O O Si Si O O Si O O O O O Si Si Si Si O O O Si O O O Si O O Hf O O Hf O Hf O O O Hf O Hf O O O O Hf O Hf Hf Hf Hf O O O O O O Hf O O O Hf O Hf O O O O Hf O O Hf Hf O O O Hf O O Hf O Hf O O O Hf Hf O O O Hf Hf O O O O Hf O O O Mo Yb O Yb O O Mo O O O O O O O Mo O O O O O Yb Mo O Yb O", "tags": "10111001101101000101001001100010000101111001000010001111001111100101010121112212222122111221211121121122211112112222121221122112211122122111222111111111111111111111111111", "positions_angstrom": [[8.007, 2.794, 9.62], [5.072, 6.774, 6.483], [7.564, 5.571, 9.219], [3.948, 5.144, 12.717], [10.174, 3.654, 12.595], [7.881, 7.636, 6.146], [1.552, 8.604, 6.488], [6.449, 7.169, 10.91], [3.646, 5.208, 9.813], [4.148, 9.952, 6.321], [7.365, 0.817, 11.67], [4.358, 5.48, 17.305], [2.979, 3.093, 6.39], [9.346, 6.135, 13.112], [3.766, 5.393, 8.213], [9.77, 1.144, 8.578], [4.413, 2.364, 6.622], [4.032, 6.859, 16.513], [8.202, 1.289, 8.982], [1.378, 5.855, 12.618], [1.189, 4.68, 7.972], [5.832, 3.13, 6.314], [9.958, 4.216, 16.321], [2.469, 7.542, 7.353], [9.342, 5.638, 5.425], [10.07, 2.021, 12.996], [4.448, 1.296, 11.748], [9.357, 4.074, 5.872], [6.7, 7.83, 8.338], [0.802, 9.751, 7.352], [0.848, 6.902, 9.753], [0.252, 5.694, 8.833], [4.373, 0.968, 5.774], [9.897, 6.681, 7.833], [2.63, 5.498, 5.89], [8.847, 7.891, 9.956], [3.447, 0.871, 8.775], [8.733, 1.521, 12.198], [0.444, 9.648, 9.804], [2.507, 4.305, 10.473], [9.88, 2.072, 14.596], [7.42, 2.819, 6.594], [1.883, 1.278, 8.592], [0.98, 1.349, 12.684], [0.444, 3.66, 5.784], [4.423, 2.023, 8.21], [1.805, 4.212, 6.515], [0.62, 0.262, 8.591], [6.015, 1.755, 11.586], [3.784, 10.035, 7.914], [9.432, 7.019, 6.293], [6.34, 7.835, 6.76], [2.18, 9.527, 15.41], [9.906, 4.685, 9.757], [7.438, 7.153, 9.611], [0.106, 8.133, 11.893], [8.34, 2.939, 5.186], [7.462, 1.465, 7.527], [2.517, 6.964, 15.949], [3.828, 0.739, 10.342], [0.258, 6.94, 12.98], [10.434, 8.176, 10.299], [1.389, 8.124, 15.642], [3.541, 6.37, 6.938], [8.438, 3.956, 7.27], [7.657, 0.288, 10.118], [2.795, 9.296, 5.616], [8.337, 4.334, 9.943], [5.598, 9.187, 6.196], [6.99, 10.154, 12.72], [0.24, 7.899, 5.749], [8.836, 4.631, 12.867], [7.692, 3.198, 22.681], [1.74, 3.58, 14.544], [2.007, 6.604, 20.541], [8.956, 6.86, 18.862], [7.691, 10.199, 22.682], [3.853, 1.444, 23.179], [4.414, 0.158, 15.312], [1.188, 6.693, 24.274], [7.735, 1.446, 24.639], [10.22, 6.695, 22.88], [10.219, 3.195, 22.882], [4.621, 4.982, 19.194], [2.482, 4.944, 24.65], [1.188, 3.193, 24.274], [4.57, 1.406, 17.478], [10.154, 1.734, 16.971], [8.995, 1.413, 21.054], [7.735, 4.945, 24.637], [6.442, 3.192, 24.268], [5.996, 6.404, 19.662], [9.105, 4.944, 23.166], [4.877, 1.717, 19.354], [2.197, 4.099, 12.502], [7.912, 10.16, 20.592], [0.042, 1.444, 24.694], [8.506, 4.955, 20.914], [1.099, 8.433, 20.447], [5.295, 1.443, 24.7], [0.993, 4.754, 20.409], [1.004, 6.607, 18.739], [1.188, 10.192, 24.274], [0.041, 4.945, 24.696], [2.441, 6.697, 22.692], [6.067, 3.542, 19.585], [-0.028, 8.315, 18.722], [9.132, 3.036, 18.973], [3.283, 10.464, 17.082], [10.218, 10.193, 22.883], [7.956, 4.515, 11.513], [3.695, 1.521, 21.056], [4.966, 10.193, 22.887], [6.442, 6.692, 24.268], [2.482, 1.447, 24.651], [5.295, 8.442, 24.699], [4.781, 8.243, 19.419], [9.105, 1.444, 23.167], [1.133, 1.667, 20.275], [2.44, 3.198, 22.691], [7.692, 6.697, 22.681], [7.775, 6.836, 20.458], [3.521, 3.256, 19.121], [2.483, 8.446, 24.648], [3.854, 8.443, 23.177], [6.539, 8.995, 15.122], [2.268, 3.249, 20.663], [5.295, 4.943, 24.699], [7.734, 8.445, 24.636], [5.096, 3.767, 14.759], [7.823, 3.053, 20.47], [10.312, 1.21, 18.85], [0.041, 8.442, 24.696], [4.966, 3.193, 22.887], [6.601, 8.757, 20.074], [6.442, 10.192, 24.269], [9.106, 8.443, 23.166], [4.312, 8.3, 17.309], [6.697, 1.169, 20.026], [1.385, 10.311, 18.415], [4.966, 6.692, 22.885], [3.853, 4.943, 23.178], [2.44, 10.2, 22.692], [3.585, 4.945, 21.074], [1.523, 3.733, 17.582], [6.141, 5.058, 14.97], [8.364, 2.782, 15.869], [7.051, 4.589, 16.413], [2.586, 0.773, 14.031], [3.868, 6.644, 10.614], [6.971, 1.234, 15.071], [6.006, 10.404, 14.386], [3.476, 2.401, 12.453], [4.013, 10.155, 19.11], [6.364, 5.857, 13.161], [3.478, 6.712, 19.27], [9.194, 10.073, 19.007], [5.143, 6.615, 15.296], [4.393, 0.106, 12.88], [5.279, 5.878, 11.693], [2.142, 1.503, 16.094], [3.71, 8.456, 21.088], [0.58, 7.706, 14.334], [5.161, 4.572, 10.406], [7.926, 4.107, 14.119], [10.214, 4.975, 18.494], [0.938, 3.006, 16.099], [0.297, 8.284, 16.808], [2.328, 10.216, 20.508], [8.921, 8.414, 21.106]]}, "run_times": ["melt and quench of 2 cells with the learned potential PET-MAD, 64 runs (170 atoms): 2,215 to 4,688 s each on 4 vCPUs (AMD EPYC, Intel Xeon).", "r²SCAN relaxation in VASP, 128 runs (170 atoms): 1,305 to 7,396 s each on 16 vCPUs (AMD EPYC, Intel Xeon).", "HSE06 single point in VASP, 4 runs (170 atoms): 1,923 to 3,424 s each on 16 vCPUs (AMD EPYC, Intel Xeon)."]}